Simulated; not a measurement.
{"defect": "Sn in place of Ga", "passivant": "F", "place": "6.3 Å into the amorphous InGaZnO₄ from interface 1, amorphous InGaZnO₄ under amorphous SiO₂", "stack": "amorphous SiO₂ on amorphous InGaZnO₄ (model 2)", "series": ["F beside Sn on the Ga site of amorphous InGaZnO₄ in a stack of amorphous SiO₂ on amorphous InGaZnO₄ (model 2), by its depth at interface 1, amorphous InGaZnO₄ under amorphous SiO₂"], "model": "The clean cell has 245 atoms and is 11.0 × 11.0 Å in the plane. It repeats 14 Å of amorphous InGaZnO₄ and 13 Å of amorphous SiO₂, with no vacuum. The periodic stack has 14 Å of amorphous InGaZnO₄ and 13 Å of amorphous SiO₂, with two abrupt interfaces and no hydrogen. Both glasses were melted and quenched together, with walls to keep their cations from mixing, on the learned potential NEP89, and then annealed on the learned potential PET-MAD, while a restraint kept the layers from polarising along the normal. This one was chosen from 8 that r²SCAN relaxed, by their energies, gaps, built-in fields and odd coordinations. r²SCAN aged it by keeping whichever of 280 local disturbances lowered it, and relaxed its atoms and its period at a fixed area. It is one model of many possible local structures.", "method": "Plane-wave PAW DFT in our DFT code, with waves that fade out about a cutoff of 510 eV and end at 561, the one k-point (¼, ¼, ¼) and 0.01 eV of Gaussian smearing. The meta-GGA r²SCAN and the screened hybrid HSE06 each relaxed all the atoms, at a fixed lattice. The learned potential PET-MAD, which knows no charge, relaxed 50 starts of the bare defect and 82 with the passivant, and proposed their forms. Rough neutral single points, and then the relaxed states' orbitals, suggested which charges could be stable with the Fermi level between about -0.3 and 2.9 eV on HSE06's scale below. No charge past ±4 was tried, nor past ±2 in a cell that differs from the clean one only by an O atom or an added H. r²SCAN relaxed the likeliest forms, and any that were built by rule, with the charge +1 or 0 when bare and +4, +3, +2, +1 or 0 with the passivant. In each charge that the bare defect or the passivated one held, it also relaxed any new form among the lowest two that another learned potential found from those forms and 32 or more distortions. For the bare and the passivated defect that search had two rounds, whose starts and forms are counted together, repeats included. The second had more and other distortions, and handed up to twice as many forms to r²SCAN. HSE06 relaxed the lowest of them, and further starts. Each charge's lowest state was then solved again with a free spin and a search for lower electronic states. A charge counts only if it stays at the defect, and its periodic images are removed by this study's own solution of Komsa and Pasquarello's model for layered dielectrics. The single points are only of the charges that HSE06 holds. So small a cell can't show a shallow level. A layer's band edges are calculated apart, in the same functional on a k-mesh, and lined up by the potential at its inner atoms. They are the bulk material's, and lack a thin layer's confinement, though a monolayer's are those of the lone sheet. A crystal's have r²SCAN's shift from spin–orbit coupling, which nothing else has, and a glass's lie in the tails of its bands. No energy has vibrations or temperature.", "known_errors": "Against 10 measured activation energies of H₂'s reaction with dangling bonds and of the H's loss, with zero-point terms, HSE06 was 0.35 eV off on average (16% of their size). That missed our marks, but beat predicting no change between like cases. The others' mean misses were: HISS 0.36 eV (17%), r²SCAN 0.39 eV (18%). At the Si and Ge of a channel, its barriers counted from H₂ in the gas were on average 0.33 eV too low (21%), and its energies to free an H atom 0.48 eV too high (18%). Some of the measured barriers count from H₂ dissolved in the oxide, which could move that first error by 0.1 eV (6%) either way. Those are all in Si, SiGe, SiC or SiO₂, and no other material's, passivant's or step's energy was checked. r²SCAN's anharmonic X–H stretches were on average 2.6% from 12 measured ones, some of them on free surfaces. That failed our check, as it did no better between like cases than predicting no change. Against 10 measured levels of dangling bonds at Si and SiC under SiO₂, HSE06 was 0.58 eV off on average (28% of the gap). That failed our check, as it did no better between like cases than predicting no change. On Si its +1/0 levels were on average 0.31 eV too low (28%), and its 0/−1 levels 0.13 eV too high (12%). On SiC those of a C adatom over a second-layer C, which may not be the measured centre, were 2.01 eV too high (62%). Against 46 measured levels of main-group defects in bulk crystals, placed in the middle of such stacks' channels, HSE06 gave a value for 43, and was 0.13 eV off on average (7% of the gap). That missed our marks, but beat predicting no change between like cases. Against 24 measured levels of transition metals placed likewise, HSE06 was 0.18 eV off on average (13% of the gap). That passed our check. Against 9 measured levels in insulators, which are less surely assigned, HSE06 gave a value for 7, and was 0.54 eV off on average (8% of the insulator's calculated gap), mostly too low. That missed our marks, but beat predicting no change between like cases. Against 36 measured valence offsets at insulators, HSE06 was 0.73 eV off on average (36% of their size), mostly too low. That missed our marks, but beat predicting no change between like cases. HSE06's isotropic hyperfine couplings were a median of 22% from 9 measured ones. That missed our marks, but beat predicting no change between like cases. This stack's HSE06 barrier for holes from amorphous InGaZnO₄ into amorphous SiO₂, as a mean over its interfaces, is 0.48 eV (30%) under one laboratory's measurement. A 4×4 k-mesh moved r²SCAN's formation energies of seven defects by up to 0.03 eV (about 1%) in a stack on Si that is 12 Å wide, and a Si vacancy's by 0.18 eV (about 5%) in one of 11 Å. The search for forms had one round unless the method says two, and it can miss a lower one, above all in a glass. After one round, a harder search put some charge over 0.1 eV lower in r²SCAN in 18 of 70 random defects, by 0.55 eV on average (19% of those formation energies) and up to 1.3. After two, a third round did so in 8 of 50 others, by 0.47 eV on average (23% of those formation energies) and up to 1.0. A state with fewer than two unpaired electrons had our DFT code's light search for lower electronic states, and its standard one lowered none of 180 such states. In 139 defects, VASP's r²SCAN levels on the same structures differed by 0.02 eV on average (0.8% of the first layer's HSE06 gap). In 73 cases drawn at random, a wider search from another seed found a passivated form over 0.1 eV lower in r²SCAN for 21, by up to 3.44 eV (74% of its binding energy). In 69 cases, VASP's r²SCAN binding energy on the same structures differed by 0.03 eV on average (0.5%).", "notes": ["The lone interstitial: In HSE06's charge −1 it brings the new bonds In23–F246, In24–O212, In29–O98, In30–F246 and Zn59–O77. Charge +2 and +1 is lower in part of the gap, with holes in a new bond between two of the stack's anions beside the F. At the valence edge only the ion is used, since such a glass can trap holes in that way by itself.", "Bare: None of the other charges that were tried gave HSE06 a deep level in that range. This cell can't show a shallow level.", "With the passivant: In HSE06 these atoms have left their sites in the clean stack, by up to 2.4 Å: in charge 0, O88. The energies and levels of such a charge include that rearrangement.", "With the passivant: Other charges were tried only in r²SCAN, which gave none that HSE06 took up. This cell can't show a shallow level.", "The interstitial F that some binding energies count from isn't at the named place in every charge. In HSE06 its charge −1 lies 4.6 Å into the amorphous InGaZnO₄."], "conventions": "Edges, levels and orbitals count from each functional's own valence edge of amorphous InGaZnO₄, where that layer comes nearest to the bare defect, though a lone interstitial inside that layer counts from the edge at its own place. A built-in field makes that edge vary with depth, which moves any energy that changes the charge. A binding energy is what it takes to remove the passivant, and a reaction energy is negative where passivation gives energy off. An energy at an edge or at mid-gap has the Fermi level there in amorphous InGaZnO₄, and each defect in its lowest held charge. Atoms keep their numbers in the clean stack, added ones follow those, and z runs across the layers. Each near atom is at its periodic image nearest the defect, so a bond may cross the cell's edge. An IAO charge is an atom's charge in our DFT code's intrinsic atomic orbitals.", "band_edges_eV": {"HSE06": {"amorphous InGaZnO₄": {"valence": 0.0, "conduction": 2.62}, "amorphous SiO₂": {"valence": -1.45, "conduction": 6.03}}, "HISS": {"amorphous InGaZnO₄": {"valence": 0.0, "conduction": 3.55}, "amorphous SiO₂": {"valence": -1.61, "conduction": 6.93}}, "TASK": {"amorphous InGaZnO₄": {"valence": 0.0, "conduction": 2.47}, "amorphous SiO₂": {"valence": -1.69, "conduction": 6.81}}, "r²SCAN": {"amorphous InGaZnO₄": {"valence": 0.0, "conduction": 1.51}, "amorphous SiO₂": {"valence": -1.44, "conduction": 4.92}}}, "binding_energy_eV": {"against a free F atom": {"at the valence edge": {"HSE06": 1.45, "HISS": 1.21, "r²SCAN": 2.53}, "at mid-gap": {"HSE06": 2.76, "HISS": 2.98, "r²SCAN": 3.28}, "at the conduction edge": {"HSE06": 4.07, "HISS": 4.76, "r²SCAN": 4.04}}, "against interstitial F, as found at one place 7.0 Å into the amorphous InGaZnO₄": {"at the valence edge, with that as the fluoride ion": {"HSE06": 0.69, "r²SCAN": 0.54}, "at mid-gap, with that as the fluoride ion": {"HSE06": 0.69, "r²SCAN": 0.54}, "at the conduction edge, with that as the fluoride ion": {"HSE06": 0.69, "r²SCAN": 0.54}}}, "reaction_energy_at_mid-gap_eV": {"exchanging atoms with F₂ molecules": {"HSE06": -1.98, "HISS": -2.33, "r²SCAN": -2.43}, "from HF, giving off 1/2 H₂": {"HSE06": 0.92, "HISS": 0.71, "r²SCAN": 0.39}}, "effect on the gap of amorphous InGaZnO₄": {"bare, it has the charge +1 across the gap, as a fixed charge or an ionised donor; with the passivant, it is neutral across the gap": ["HSE06", "HISS", "r²SCAN"]}, "lowest_held_charges_as_the_Fermi_level_rises_through_that_gap": {"bare": {"HSE06": ["+1"], "HISS": ["+1"], "TASK": ["+1"], "r²SCAN": ["+1"]}, "passivated": {"HSE06": ["0"], "HISS": ["0"], "r²SCAN": ["0"]}}, "charge_transition_levels_eV": {"bare": "No deep level was found.", "passivated": "No deep level was found."}, "agreement_of_the_functionals": {"spread_of_the_binding_energy_at_mid-gap": "0.52 eV, or 19% of HSE06's binding energy", "all_give_the_reaction_with_the_elements_one_sign": true, "all_give_one_effect_on_the_gap": true}, "bare_at_mid-gap_in_HSE06": [{"charge": "+1", "net_spin_moment_mu_B": 0, "atoms": [{"atom": "Sn246", "bonds_angstrom": {"O110": 1.979, "O88": 1.981, "O80": 1.995, "O214": 2.017, "O77": 2.122}, "iao_charge": 1.72}, {"atom": "Ga11", "bonds_angstrom": {"O191": 1.915, "O77": 1.917, "O119": 1.92, "O76": 2.055, "O212": 2.06}, "iao_charge": 1.08, "iao_charge_in_the_clean_stack": 1.08}, {"atom": "O110", "bonds_angstrom": {"Ga4": 1.877, "Sn246": 1.979, "In25": 2.149}, "bond_angles_degrees": [106.6, 123.0, 124.8], "iao_charge": -0.81, "iao_charge_in_the_clean_stack": -0.76}, {"atom": "Ga12", "bonds_angstrom": {"O127": 1.841, "O122": 1.847, "O77": 1.866, "O86": 1.928}, "bond_angles_degrees": [89.5, 91.4, 108.4, 113.9, 121.8, 135.3], "iao_charge": 1.05, "iao_charge_in_the_clean_stack": 1.05}, {"atom": "O80", "bonds_angstrom": {"Ga3": 1.914, "Sn246": 1.995, "Zn55": 2.015}, "bond_angles_degrees": [102.9, 112.2, 128.5], "iao_charge": -0.94, "iao_charge_in_the_clean_stack": -0.8}, {"atom": "Ga15", "bonds_angstrom": {"O230": 1.832, "O89": 1.868, "O119": 1.875, "O202": 1.876}, "bond_angles_degrees": [91.7, 98.1, 106.9, 109.2, 116.1, 133.1], "iao_charge": 1.1, "iao_charge_in_the_clean_stack": 1.09}, {"atom": "O191", "bonds_angstrom": {"Ga11": 1.915, "Ga17": 1.966, "In30": 2.184}, "bond_angles_degrees": [104.6, 119.1, 132.1], "iao_charge": -0.79, "iao_charge_in_the_clean_stack": -0.77}, {"atom": "In24", "bonds_angstrom": {"O181": 2.096, "O79": 2.162, "O76": 2.183, "O99": 2.222, "O122": 2.249, "O212": 2.318}, "iao_charge": 1.24, "iao_charge_in_the_clean_stack": 1.24}], "new_bonds_angstrom": {"Ga2–O133": 2.04, "Ga11–O76": 2.05, "In24–O212": 2.32, "In40–O78": 2.29, "Zn55–O80": 2.01, "O77–Sn246": 2.12, "O80–Sn246": 1.99, "O88–Sn246": 1.98, "O110–Sn246": 1.98, "O214–Sn246": 2.02}, "broken_bonds_angstrom": {"Ga11–O110": 3.17, "Ga12–O80": 2.48, "Ga15–O191": 2.7, "In24–O77": 3.13, "In25–O119": 3.13, "Zn55–O133": 3.02}, "largest_move_of_a_host_atom_angstrom": {"within 5 Å": 1.14, "beyond": 0.33}, "included_correction_for_periodic_images_eV": -0.06}], "passivated_in_HSE06": [{"charge": "0", "net_spin_moment_mu_B": 0, "atoms": [{"atom": "Sn246", "bonds_angstrom": {"O80": 1.969, "O88": 1.97, "O214": 1.983, "O110": 2.006, "F247": 2.088}, "iao_charge": 1.73}, {"atom": "F247", "bonds_angstrom": {"Zn51": 2.003, "Sn246": 2.088}, "bond_angles_degrees": [131.1], "iao_charge": -0.65}, {"atom": "In24", "bonds_angstrom": {"O76": 2.069, "O79": 2.171, "O181": 2.198, "O212": 2.204, "O122": 2.209, "O99": 2.251}, "iao_charge": 1.23, "iao_charge_in_the_clean_stack": 1.24}, {"atom": "O77", "bonds_angstrom": {"Ga11": 1.863, "Ga12": 1.867, "Zn59": 2.036}, "bond_angles_degrees": [104.2, 104.3, 133.5], "iao_charge": -0.9, "iao_charge_in_the_clean_stack": -0.82}, {"atom": "In25", "bonds_angstrom": {"O73": 2.098, "O88": 2.138, "O239": 2.16, "O119": 2.181, "O109": 2.291, "O115": 2.381}, "iao_charge": 1.22, "iao_charge_in_the_clean_stack": 1.23}, {"atom": "O110", "bonds_angstrom": {"Ga11": 1.82, "Sn246": 2.006, "Ga4": 2.067}, "bond_angles_degrees": [92.5, 115.1, 133.0], "iao_charge": -0.83, "iao_charge_in_the_clean_stack": -0.76}, {"atom": "In40", "bonds_angstrom": {"O215": 2.021, "O181": 2.141, "O82": 2.204, "O78": 2.213, "O122": 2.224}, "iao_charge": 1.23, "iao_charge_in_the_clean_stack": 1.24}, {"atom": "O214", "bonds_angstrom": {"Zn57": 1.957, "Zn52": 1.97, "Sn246": 1.983}, "bond_angles_degrees": [104.6, 104.9, 130.6], "iao_charge": -1.11, "iao_charge_in_the_clean_stack": -1.04}], "new_bonds_angstrom": {"Ga4–O88": 2.06, "In24–O212": 2.2, "In25–O88": 2.14, "In26–O73": 2.32, "In29–O98": 2.44, "In40–O78": 2.21, "Zn51–F247": 2.0, "Zn53–O139": 2.3, "Zn59–O77": 2.04, "O80–Sn246": 1.97, "O88–Sn246": 1.97, "O110–Sn246": 2.01, "O214–Sn246": 1.98, "Sn246–F247": 2.09}, "broken_bonds_angstrom": {"In24–O77": 3.38, "In25–O110": 3.42, "In40–O214": 2.91, "Zn51–O88": 3.77, "Zn57–O88": 4.4, "Zn59–O86": 3.14}, "largest_move_of_a_host_atom_angstrom": {"within 5 Å": 2.38, "beyond": 0.74}, "included_correction_for_periodic_images_eV": 0.0, "near_atoms_angstrom": {"F247": [-0.73, 0.32, -0.68], "Sn246": [0.73, -0.32, 0.68], "O214": [-0.21, 1.0, 1.82], "O88": [1.71, -0.87, -0.94], "O80": [-0.27, -1.81, 1.49], "Zn57": [-0.9, 2.33, 0.56], "Zn51": [-1.93, -0.7, -1.91], "O208": [2.29, 1.77, -0.06], "O110": [2.6, -0.33, 1.39], "Zn46": [1.57, 2.04, -1.85], "O133": [-1.94, -2.43, -0.75], "O85": [-0.06, 3.02, -1.16], "Ga4": [3.4, 0.21, -0.44], "Ga8": [-1.23, 2.38, -2.47], "O188": [0.33, 1.52, -3.3], "O179": [-3.62, -0.19, -0.88], "Zn52": [0.95, 1.21, 3.4], "O238": [-2.55, 2.8, -0.48], "O69": [-2.27, 0.92, -3.07], "In25": [2.65, -2.78, -0.99], "O215": [-3.29, -0.46, 2.21], "O109": [0.92, -3.9, 0.02], "In40": [-1.92, -0.43, 3.69], "Ga11": [2.98, -1.67, 2.56], "Ga12": [0.0, -3.29, 3.08], "O212": [2.22, -0.3, 3.97], "O73": [1.7, -3.2, -2.82], "O77": [1.85, -3.11, 2.9], "O239": [4.25, -1.39, -1.4], "O119": [3.56, -2.98, 0.98], "O181": [-0.3, 0.47, 4.78], "O122": [-0.68, -2.15, 4.37], "Zn59": [2.35, -4.48, 1.48], "O82": [-2.88, 1.36, 4.54], "In24": [0.94, -1.18, 5.52], "O78": [-3.36, -1.43, 5.03], "O115": [4.0, -4.57, -1.81], "O76": [2.07, -2.89, 5.8], "O99": [2.62, -0.31, 6.74], "O79": [-0.52, -1.7, 7.04]}}], "higher_forms_with_the_passivant": {"charge 0": {"r²SCAN": [{"eV_higher": 0.56, "net_spin_moment_mu_B": 0, "new_bonds_angstrom": {"Ga18–O179": 2.21, "In25–O88": 2.29, "In26–O73": 2.26, "Zn51–F247": 2.05, "Zn53–O139": 2.18, "Zn57–F247": 2.2, "O80–Sn246": 2.01, "O88–Sn246": 1.97, "O110–Sn246": 2.04, "O214–Sn246": 1.97, "Sn246–F247": 2.14}, "broken_bonds_angstrom": {"Ga8–O238": 2.63, "In25–O115": 3.09, "In40–O214": 2.7, "Zn51–O179": 3.0, "Zn53–O73": 2.64, "Zn57–O88": 4.2}}, {"eV_higher": 0.64, "net_spin_moment_mu_B": 0, "new_bonds_angstrom": {"Zn46–O88": 2.2, "Zn51–F247": 2.1, "Zn57–F247": 2.16, "O80–Sn246": 2.01, "O88–Sn246": 1.94, "O110–Sn246": 2.05, "O214–Sn246": 1.99, "Sn246–F247": 2.22}, "broken_bonds_angstrom": {"Ga8–O238": 2.54, "Zn51–O179": 2.78, "Zn57–O88": 3.65}}, {"eV_higher": 0.71, "net_spin_moment_mu_B": 0, "new_bonds_angstrom": {"In27–F247": 2.24, "Zn46–O88": 2.23, "Zn47–O70": 2.22, "Zn49–O238": 2.1, "Zn57–F247": 1.92, "O80–Sn246": 1.99, "O88–Sn246": 1.92, "O110–Sn246": 2.0, "O214–Sn246": 1.97}, "broken_bonds_angstrom": {"Zn57–O88": 3.09, "Zn57–O238": 2.71}}, {"eV_higher": 0.91, "net_spin_moment_mu_B": 0, "new_bonds_angstrom": {"Ga17–O215": 2.07, "In40–F247": 2.32, "Zn55–F247": 2.07, "O80–Sn246": 1.95, "O88–Sn246": 1.92, "O110–Sn246": 2.04, "O214–Sn246": 1.94, "Sn246–F247": 2.37}, "broken_bonds_angstrom": {"In40–O214": 3.36, "Zn57–O88": 2.76}}, {"eV_higher": 0.95, "net_spin_moment_mu_B": 0, "new_bonds_angstrom": {"Ga17–O215": 2.1, "Ga19–O126": 2.01, "In24–O212": 2.31, "In29–O98": 2.4, "In32–O214": 2.09, "In40–O80": 2.25, "Zn52–F247": 1.92, "Zn55–O80": 1.97, "Zn59–O89": 2.1, "Zn59–O131": 2.08, "O77–Sn246": 2.12, "O80–Sn246": 2.01, "O88–Sn246": 1.98, "O109–Sn246": 2.08, "O110–Sn246": 2.08, "Sn246–F247": 2.04}, "broken_bonds_angstrom": {"Ga3–O80": 2.46, "Ga12–O80": 2.69, "In24–O77": 3.08, "In32–O126": 3.0, "In38–O109": 3.18, "Zn55–O133": 2.33, "Zn59–O86": 3.08, "Zn59–O109": 3.85}}]}}, "charges_tried_and_not_held_with_the_passivant": {"r²SCAN": {"+4": "a hole lay in the stack's own filled states, wholly or in part", "+3": "a hole lay in the stack's own filled states, wholly or in part", "+2": "a hole lay in the stack's own filled states, wholly or in part", "+1": "a hole lay in the stack's own filled states, wholly or in part"}}, "run_times": ["r²SCAN relaxation in our DFT code, 60 runs (245 to 246 atoms): 64 to 2,034 s each on 16 vCPUs (AMD EPYC, AMD EPYC 9755, AMD EPYC 9R45, Intel Xeon, Intel Xeon 6975P-C).", "search of the defect's forms with the learned potential PET-MAD, 6 runs (245 to 246 atoms): 256 to 716 s each on 16 vCPUs (AMD EPYC).", "r²SCAN single point with a search for lower states in our DFT code, 8 runs (245 to 246 atoms): 119 to 675 s each on 16 vCPUs (AMD EPYC, Intel Xeon).", "r²SCAN rough single points on the proposed forms in our DFT code, 12 runs (245 to 246 atoms): 49 to 245 s each on 16 vCPUs (AMD EPYC, AMD EPYC 9755, AMD EPYC 9R45, Intel Xeon).", "relaxations with a learned potential, and not DFT, 9 runs (245 to 246 atoms): 8 to 19 s each on one shared H100.", "HSE06 relaxation in our DFT code (245 atoms): 499 s on 16 vCPUs (AMD EPYC).", "HSE06 single point with a search for lower states in our DFT code, 4 runs (245 to 246 atoms): 33 to 57 s each on one H200.", "HSE06 relaxation in our DFT code, 6 runs (245 to 246 atoms): 16 to 57 s each on one H200.", "HISS single point with a search for lower states in our DFT code, 2 runs (245 atoms): 59 to 61 s each on one H200.", "TASK single point with a search for lower states in our DFT code, 2 runs (245 atoms): 143 to 170 s each on 16 vCPUs (AMD EPYC).", "HSE06 relaxation in our DFT code, 3 runs (246 atoms): 22 to 42 s each on one H100.", "HSE06 single point with a search for lower states in our DFT code, 2 runs (246 atoms): 39 s each on one H100.", "HISS single point with a search for lower states in our DFT code (246 atoms): 81 s on one H100.", "r²SCAN relaxation in our DFT code (245 atoms): 13 s on one H100."]}